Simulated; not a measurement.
{"property": "core-level binding energies and their shifts (XPS)", "surface": "bare RuAl(110)", "species": "GaEt3 (triethylgallium), after a reaction on the surface. It is split into C2H5Ga (bonded to the surface's Al and Ru) and 2 × C2H5 (bonded to the surface's Ru). Within the adsorbate 2 Ga–C bonds opened.", "structure_from": "r²SCAN+rVV10 in our DFT code relaxed it, after a search with a learned potential. That search was for the whole adsorbate and met this product on the way, so other products may lie lower, and the barrier to it wasn't calculated. In that functional it lies at -3.86 eV from the clean slab and the free adsorbate.", "series": ["Core levels of the products of the adsorption of compounds of Ga on bare RuAl(110), changing the ligands", "Core levels of the products of the adsorption of GaEt3 on bare silicides and aluminides, changing the compound"], "slab": "The slab was cut from the bulk crystal, with 4 atomic layers. The lowest 2 are held at the bulk's places. Here its cell has 32 Ru, 32 Al, Ga, 6 C and 15 H in all, on 1.00 nm², which makes 1.00 of the added species per nm².", "definition": "A binding energy is the energy that takes one electron out of that atom's core shell, with the other electrons relaxed and the nuclei held, as in the main line of an X-ray photoelectron spectrum (XPS). It counts from the Fermi level. For a shift from a gas, the clean face's work function is added. A shift is this line less the other, so that a positive one is a higher binding energy. Its initial-state part is the change in the depth of the shell's Kohn–Sham level without a hole, and its final-state part is the rest, which is negative where the hole is better screened. Satellites, multiplets and vibrations are left out.", "method": "Plane-wave PAW DFT in VASP 6.6.1, in r²SCAN, RPBE and PBEsol, all on that one structure, with a cutoff of 450 eV, real-space projectors, Gaussian smearing of 0.15 eV, a Γ-centred 3×3 mesh, and the Coulomb kernel cut off across the vacuum. The PAW files are Ru, Al_GW, Ga_d, C and H. Each energy is the difference of two self-consistent total energies, with and without the hole (ΔSCF). The hole is spherical and has no spin, and the rest of the core is frozen. The runs have no spin. The electron goes to the Fermi level. Our own classical correction, for a charge and its mirror image with the calculated dipole, takes out the repulsion of the hole's periodic images. Charges are Bader's, from critic2, and count the hole's own. They're only a rough guide to a shift, since a hole makes its atom's basin swell, and the border between two atoms of one element moves easily. So a species' gain of Bader electrons overstates what the hole draws from the slab, most of all where its atom is bonded to the surface. A bond here is a distance within about 0.4 Å of the sum of two covalent radii.", "scale": "The calculation gives only differences, so each functional is made to match one measured line of each element, which no shift depends on: Ga 2p3/2 at 1116.4 eV from the Fermi level in gallium (as given by the X-Ray Data Booklet); C 1s at 290.84 eV in CH4 gas (as given by Wang and Chong, 2025); Ru 3d5/2 at 280 eV from the Fermi level in ruthenium (as given by the X-Ray Data Booklet); Al 2p3/2 at 72.7 eV from the Fermi level in aluminium (as given by Preobrajenski et al., 2021).", "known_errors": "Our lab check was on faces of metals, clean and with atoms or small molecules. r²SCAN missed 19 measured shifts of the substrate's own top atoms by 0.07 eV on average, or 20% of their mean size (RPBE by 0.06 eV and PBEsol by 0.06 eV), and by 0.1 at most, and had the right sign in 15 of the 15 of 0.2 eV or more. It missed 34 binding energies by 0.20 eV on average, or 0.05% (RPBE by 0.26 eV and PBEsol by 0.27 eV), and by 0.7 at most. In a change of those from one species or surface to another it missed by 0.29 eV, or 23% of the changes' mean size. That met our own marks. It had no case like this one, with such a species on this sort of substrate, so these values' errors may be larger. The scale of Ga, Ru and Al is set in a metallic crystal, and carries over to other materials less well. On such scales r²SCAN's binding energies of gases were off from measurements by -0.1 to +0.1 eV for Sn, -1.2 to -0.3 eV for Ti, -1.1 to -0.3 eV for Cr, +0.3 to +0.4 eV for Fe and +0.2 to +0.9 eV for Co (at most 0.3%), and no other element was tested. A distance between such a line and another element's has that error too, and shifts between like compounds should be surer. On the molecules by which we chose the PAW files, r²SCAN's shifts differed on average from those of all-electron PySCF, whose whole core relaxes, by 0.04 eV for Ga (2%; 4 molecules; 0.29 eV in the final-state part alone), 0.05 eV for C (1%; 10 molecules; 0.03 eV in the final-state part alone), 0.34 eV for Ru (5%; 3 molecules; 0.07 eV in the final-state part alone) and 0.15 eV for Al (6%; 6 molecules; 0.09 eV in the final-state part alone). In tests on Al, Cu or Ru, a line moved by 0.02 eV on average and 0.07 at most with the holes twice as far apart, at the same coverage (6 holes, in PBEsol); by 0.01 eV on average and 0.02 at most with a finer k-mesh (6 holes, in PBEsol); by 0.04 eV on average and 0.14 at most with a cutoff of 600 eV and exact projectors (6 holes, in r²SCAN). At the top of a tall species the holes' distance moved one by 0.11 eV. No thicker slab of a metal was tested. No shift of a surface species from a free molecule was checked against measurements, and such a one also has the error of the face's vacuum level. The lines are for this coverage, and include the field of the species in the other cells. In three PBEsol tests outside metals, a quarter of the coverage moved a line by 0.14 to 0.37 eV, or 14 to 27% of the species' change to the vacuum level. A line also depends on its structure: bonds 0.02 Å shorter moved one molecule's Hf 4f by 0.22 eV.", "substrate": {"about": "Its own lines are of a hole in a supercell of 128 atoms of the bulk crystal, at the slab's calculated lattice. The scales' crystals have lattices of their own, so even a pure metal's line can differ a little from the one that sets its scale.", "binding_energy_eV": {"Ru 3d5/2": {"r²SCAN": 278.67, "RPBE": 278.71, "PBEsol": 278.68}, "Al 2p3/2": {"r²SCAN": 71.62, "RPBE": 71.71, "PBEsol": 71.67}}, "clean_face's_work_function_eV": {"r²SCAN": 4.75, "RPBE": 4.58, "PBEsol": 4.8}, "work_function_with_the_species_in_r²SCAN_eV": 3.67}, "lines": [{"line": "Ga 2p3/2", "atom": "Ga1", "which_is": "Ga in C2H5Ga, bonded to C, and to 2 Ru and 2 Al of the surface", "atoms_like_it_with_itself": 1, "bond_lengths_ang": {"C": [1.98], "surface Ru": [2.44, 2.46], "surface Al": [2.81, 2.82]}, "height_over_the_clean_face's_outermost_heavy_atom_ang": 1.9, "binding_energy_eV": {"r²SCAN": 1115.96, "RPBE": 1116.0, "PBEsol": 1115.98}, "shifts": [{"from": "free GaEt3's Ga bonded to 3 C", "eV": {"r²SCAN": -2.05, "RPBE": -2.03, "PBEsol": -1.88}, "initial-state_part_in_r²SCAN_eV": 1.09, "final-state_part_in_r²SCAN_eV": -3.14}], "in_r²SCAN": {"bader_charge_without_and_with_the_hole_e": [0.46, 0.29], "species'_gain_of_bader_electrons_with_the_hole": 1.15, "correction_for_the_hole's_images_already_included_eV": 0.0}}, {"line": "C 1s", "atom": "C2", "which_is": "C in C2H5, bonded to 2 H and C, and to 2 Ru of the surface", "atoms_like_it_with_itself": 2, "bond_lengths_ang": {"H": [1.1, 1.16], "C": [1.5], "surface Ru": [2.2, 2.31]}, "height_over_the_clean_face's_outermost_heavy_atom_ang": 1.8, "binding_energy_eV": {"r²SCAN": 284.78, "RPBE": 284.81, "PBEsol": 284.9}, "shifts": [{"from": "free GaEt3's C bonded to 2 H, C and Ga", "eV": {"r²SCAN": 0.05, "RPBE": -0.06, "PBEsol": 0.09}, "initial-state_part_in_r²SCAN_eV": 2.95, "final-state_part_in_r²SCAN_eV": -2.9}], "in_r²SCAN": {"bader_charge_without_and_with_the_hole_e": [-0.39, -1.17], "species'_gain_of_bader_electrons_with_the_hole": 0.8, "correction_for_the_hole's_images_already_included_eV": 0.0}}, {"line": "C 1s", "atom": "C3", "which_is": "C in C2H5, bonded to 3 H and C, and to Ru of the surface", "atoms_like_it_with_itself": 2, "bond_lengths_ang": {"H": [1.09, 1.09, 1.19], "C": [1.5], "surface Ru": [2.35]}, "height_over_the_clean_face's_outermost_heavy_atom_ang": 2.5, "binding_energy_eV": {"r²SCAN": 285.27, "RPBE": 285.26, "PBEsol": 285.27}, "shifts": [{"from": "free GaEt3's C bonded to 3 H and C", "eV": {"r²SCAN": -0.3, "RPBE": -0.43, "PBEsol": -0.27}, "initial-state_part_in_r²SCAN_eV": 2.49, "final-state_part_in_r²SCAN_eV": -2.79}], "in_r²SCAN": {"bader_charge_without_and_with_the_hole_e": [-0.07, -1.09], "species'_gain_of_bader_electrons_with_the_hole": 0.67, "correction_for_the_hole's_images_already_included_eV": -0.02}}, {"line": "C 1s", "atom": "C4", "which_is": "C in C2H5Ga, bonded to 2 H, C and Ga", "atoms_like_it_with_itself": 1, "bond_lengths_ang": {"H": [1.09, 1.09], "C": [1.53], "Ga": [1.98]}, "height_over_the_clean_face's_outermost_heavy_atom_ang": 3.8, "binding_energy_eV": {"r²SCAN": 283.91, "RPBE": 283.99, "PBEsol": 284.05}, "shifts": [{"from": "free GaEt3's C bonded to 2 H, C and Ga", "eV": {"r²SCAN": -0.82, "RPBE": -0.87, "PBEsol": -0.76}, "initial-state_part_in_r²SCAN_eV": 1.31, "final-state_part_in_r²SCAN_eV": -2.13}], "in_r²SCAN": {"bader_charge_without_and_with_the_hole_e": [-0.33, -1.14], "species'_gain_of_bader_electrons_with_the_hole": 0.87, "correction_for_the_hole's_images_already_included_eV": -0.11}}, {"line": "C 1s", "atom": "C5", "which_is": "C in C2H5Ga, bonded to 3 H and C", "atoms_like_it_with_itself": 1, "bond_lengths_ang": {"H": [1.09, 1.09, 1.09], "C": [1.53]}, "height_over_the_clean_face's_outermost_heavy_atom_ang": 4.4, "doubt": "With a hole in every cell the work function is under 2 eV, so the species probably draws too many electrons. In one such test, putting the holes twice as far apart cut those by 30%, and the line by 0.11 eV. The hole draws much of an electron from the slab, although it lies over 4 Å above the surface. That state may be weak in a spectrum, whose main line would then lie higher.", "binding_energy_eV": {"r²SCAN": 285.04, "RPBE": 285.08, "PBEsol": 285.04}, "shifts": [{"from": "free GaEt3's C bonded to 3 H and C", "eV": {"r²SCAN": -0.54, "RPBE": -0.61, "PBEsol": -0.51}, "initial-state_part_in_r²SCAN_eV": 1.11, "final-state_part_in_r²SCAN_eV": -1.65}], "in_r²SCAN": {"bader_charge_without_and_with_the_hole_e": [0.03, -1.1], "species'_gain_of_bader_electrons_with_the_hole": 0.78, "correction_for_the_hole's_images_already_included_eV": -0.17}}, {"line": "Ru 3d5/2", "atom": "Ru6", "which_is": "surface Ru bonded to H, 6 Al and 4 Ru, and to 2 C of the species", "atoms_like_it_with_itself": 2, "bond_lengths_ang": {"H": [1.83], "Al": [2.57, 2.59, 2.6, 2.64, 2.69, 2.74], "Ru": [2.87, 3.1, 3.1, 3.15], "species C": [2.2, 2.35]}, "height_over_the_clean_face's_outermost_heavy_atom_ang": 0.2, "binding_energy_eV": {"r²SCAN": 279.15, "RPBE": 279.16, "PBEsol": 279.14}, "shifts": [{"from": "the substrate's own line", "eV": {"r²SCAN": 0.48, "RPBE": 0.45, "PBEsol": 0.45}, "initial-state_part_in_r²SCAN_eV": 0.5, "final-state_part_in_r²SCAN_eV": -0.02}], "in_r²SCAN": {"bader_charge_without_and_with_the_hole_e": [-1.37, -1.27], "correction_for_the_hole's_images_already_included_eV": 0.0}}, {"line": "Al 2p3/2", "atom": "Al7", "which_is": "surface Al bonded to 6 Ru and 4 Al, and to Ga of the species", "atoms_like_it_with_itself": 2, "bond_lengths_ang": {"Ru": [2.51, 2.51, 2.59, 2.59, 2.61, 2.64], "Al": [2.86, 2.94, 2.96, 3.0], "species Ga": [2.81]}, "height_over_the_clean_face's_outermost_heavy_atom_ang": -0.1, "binding_energy_eV": {"r²SCAN": 72.34, "RPBE": 72.4, "PBEsol": 72.38}, "shifts": [{"from": "the substrate's own line", "eV": {"r²SCAN": 0.73, "RPBE": 0.7, "PBEsol": 0.71}, "initial-state_part_in_r²SCAN_eV": 0.79, "final-state_part_in_r²SCAN_eV": -0.06}], "in_r²SCAN": {"bader_charge_without_and_with_the_hole_e": [1.93, 0.47], "correction_for_the_hole's_images_already_included_eV": 0.0}}, {"line": "Ru 3d5/2", "atom": "Ru8", "which_is": "surface Ru bonded to H, 6 Al and 4 Ru, and to C of the species", "atoms_like_it_with_itself": 2, "bond_lengths_ang": {"H": [1.9], "Al": [2.53, 2.57, 2.57, 2.59, 2.62, 2.64], "Ru": [2.87, 2.96, 3.05, 3.1], "species C": [2.3]}, "height_over_the_clean_face's_outermost_heavy_atom_ang": 0.1, "binding_energy_eV": {"r²SCAN": 278.74, "RPBE": 278.77, "PBEsol": 278.75}, "shifts": [{"from": "the substrate's own line", "eV": {"r²SCAN": 0.07, "RPBE": 0.07, "PBEsol": 0.07}, "initial-state_part_in_r²SCAN_eV": 0.09, "final-state_part_in_r²SCAN_eV": -0.02}], "in_r²SCAN": {"bader_charge_without_and_with_the_hole_e": [-1.67, -1.51], "correction_for_the_hole's_images_already_included_eV": 0.0}}, {"line": "Ru 3d5/2", "atom": "Ru9", "which_is": "surface Ru bonded to 6 Al and 4 Ru, and to Ga of the species", "atoms_like_it_with_itself": 2, "bond_lengths_ang": {"Al": [2.56, 2.57, 2.58, 2.59, 2.59, 2.62], "Ru": [2.84, 2.98, 2.98, 3.21], "species Ga": [2.46]}, "height_over_the_clean_face's_outermost_heavy_atom_ang": 0.0, "binding_energy_eV": {"r²SCAN": 278.68, "RPBE": 278.71, "PBEsol": 278.69}, "shifts": [{"from": "the substrate's own line", "eV": {"r²SCAN": 0.01, "RPBE": 0.0, "PBEsol": 0.0}, "initial-state_part_in_r²SCAN_eV": 0.06, "final-state_part_in_r²SCAN_eV": -0.05}], "in_r²SCAN": {"bader_charge_without_and_with_the_hole_e": [-1.88, -1.72], "range_of_the_like_atoms'_initial-state_shifts_from_this_one_eV": [0.0, 0.15], "correction_for_the_hole's_images_already_included_eV": 0.0}}], "agreement_of_the_functionals": {"shifts_whose_sign_they_agree_on": 6, "shifts_whose_sign_they_disagree_on": 0, "other_shifts_within_0.1_eV_of_zero_in_one_or_more": 3, "their_mean_span": "0.09 eV, or 15% of the shifts' mean size"}, "clean_face's_top_atoms'_binding_energies_in_r²SCAN_eV": ["Ru bonded to 6 Al and 4 Ru, 0.0 Å deep: 278.53", "Al bonded to 6 Ru and 4 Al, 0.0 Å deep: 71.71", "Al bonded to 8 Ru and 6 Al, 2.1 Å deep: 71.68", "Ru bonded to 8 Al and 6 Ru, 2.1 Å deep: 278.81"], "structure": {"about": "In Å, with z along the outward normal. The atoms with lines are numbered, and the rest of the species and the slab's nearest atoms follow.", "cell_ang": [[11.907, 0.0, 0.0], [-5.954, 8.42, 0.0], [0.0, 0.0, 22.0]], "atoms": ["Ga1 0.00 0.00 0.00", "C2 -0.01 3.63 -0.11", "C3 -1.05 4.40 0.65", "C4 0.04 -0.10 1.98", "C5 1.40 -0.56 2.51", "Ru6 -1.47 4.20 -1.65", "Al7 -0.03 -2.03 -1.94", "Ru8 1.39 -4.26 -1.82", "Ru9 -1.62 0.02 -1.86", "C -1.04 -4.38 0.65", "C -0.01 -3.60 -0.11", "H -1.99 -4.72 0.01", "H -0.68 -5.33 1.05", "H -1.53 -3.78 1.43", "H 1.05 -4.06 0.04", "H 0.07 -2.58 0.30", "H 2.20 0.11 2.18", "H 1.41 -0.60 3.60", "H 1.66 -1.56 2.14", "H -0.77 -0.78 2.29", "H -0.22 0.89 2.36", "H -1.99 4.75 0.02", "H -1.54 3.80 1.42", "H -0.68 5.34 1.06", "H 0.07 2.61 0.29", "H 1.04 4.08 0.04", "Ru -1.47 -4.16 -1.65", "Ru 1.39 4.29 -1.82", "Al -0.03 2.05 -1.93", "Ru 1.59 0.01 -1.84", "Ru -1.53 -2.10 -3.96", "Ru 1.44 -2.11 -3.98", "Al 2.94 -6.26 -1.85", "Al -0.06 -4.21 -3.94", "Al -3.02 -2.13 -1.85", "Al 2.91 -2.18 -1.90", "Al -3.04 0.02 -4.02", "Al -0.07 -6.39 -1.91", "Al -0.03 0.01 -3.95", "Al 2.95 -4.21 -3.92", "Al 2.90 2.22 -1.90", "Al -0.08 6.43 -1.91", "Al -0.06 4.24 -3.94", "Ru -4.46 0.01 -1.89", "Ru 1.45 -6.29 -3.97", "Ru -1.52 2.12 -3.96", "Ru -1.55 6.33 -3.97"]}, "run_times": ["the ground state of a slab in VASP, in PBEsol and then RPBE and then r²SCAN (86 atoms): 1,196 s on 16 vCPUs (AMD EPYC).", "a core hole of a slab in VASP, in PBEsol and then RPBE and then r²SCAN, 9 runs (86 atoms): 772 to 1,595 s each on 16 vCPUs (AMD EPYC, Intel Xeon)."]}